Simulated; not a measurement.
{"formula": "La6CuAu5", "space_group": "Immm", "property": "Mössbauer parameters", "of": {"nucleus": "197Au"}, "method": {"name": "r²SCAN", "program": "dft", "known_error": "Those of linear gold(I) were 11 to 38% too small, and those of square-planar gold(III) up to 1.9 mm/s off, most of all where the measured one is near zero."}, "notes": ["Spin–orbit coupling is left out, which can move the gradients at and beside Au. In our tests it moved some heavy elements' by next to nothing, and Bi's in Bi₂Se₃ by over half.", "The line was fitted to shifts from −1.47 to +2.45 mm/s, so one outside that range may be further off."], "caution": "Some of these results are doubtful; see the notes after them.", "structure": {"cell": {"a": 5.305, "b": 7.521, "c": 15.943}, "sites": [["La", "4g", 0, 0.2472, 0], ["La", "8l", 0, 0.2515, 0.3346], ["Cu", "2b", 0, 0.5, 0.5], ["Au", "2c", 0.5, 0.5, 0], ["Au", "4i", 0, 0, 0.1623], ["Au", "4j", 0.5, 0, 0.3321]], "relaxed_in": "r²SCAN", "starting_structure": "a calculated one from the Alexandria database"}, "values": {"sites": {"Au1": {"isomer_shift_mm_per_s": null, "quadrupole_splitting_mm_per_s": -0.66, "Vzz_1e21_V_per_m2": -6.05, "asymmetry": 0.37, "Vzz_axis": "along b"}, "Au2": {"isomer_shift_mm_per_s": null, "quadrupole_splitting_mm_per_s": 0.35, "Vzz_1e21_V_per_m2": 3.31, "asymmetry": 0.07, "Vzz_axis": "along b"}, "Au3": {"isomer_shift_mm_per_s": null, "quadrupole_splitting_mm_per_s": -0.06}}}, "ground_state": {"method": "r²SCAN", "program": "dft", "energy_above_hull_meV_per_atom": 64, "magnetic_order": "none"}, "notes_on_the_results": {"notes": ["The parameters are for atoms at rest. Velocities are for the γ ray of 77.3 keV. The splitting has the sign of eQVzz, for the ground level's tabulated quadrupole moment Q of +547 mb (Stone, IAEA, INDC(NDS)-0833, 2021). A site's number counts its element's sites in the structure's order.", "At Au1 the isomer shift comes out as +6.66 mm/s.", "At Au1, a coarser mesh of k-points changes the quadrupole splitting by 0.07 mm/s.", "At Au2 the isomer shift comes out as +6.67 mm/s.", "At Au2, a coarser mesh of k-points changes the quadrupole splitting by 0.04 mm/s.", "At Au3 the isomer shift comes out as +6.78 mm/s.", "At Au3, a coarser mesh of k-points changes the quadrupole splitting by 0.04 mm/s.", "So its gradient, in 10²¹ V/m², isn't given as a value: Vzz = −0.55 along b and η = 0.74.", "By Löwdin's projections in the DFT code, Au1's d orbitals hold 9.59 electrons, and dxy + dx²−y² − (dxz + dyz)/2 − dz² is 0.00, with z along the axis of Vzz; Au2's d orbitals hold 9.59 electrons, and dxy + dx²−y² − (dxz + dyz)/2 − dz² is 0.00, with z along the axis of Vzz; Au3's d orbitals hold 9.60 electrons, and dxy + dx²−y² − (dxz + dyz)/2 − dz² is 0.00, with z along the axis of Vzz. These counts move charge from anions to cations, so they compare only between sites with like neighbours, and to about 0.03 electron. A positive imbalance makes Vzz more positive, but uneven p orbitals, which aren't counted, often outweigh it.", "The isomer shift is against a source in Pt, from the density at the nucleus by a straight line that is fitted to the measured shifts of 12 sites. It misses those by nearly a fifth of their range, so the shift isn't given as a value."]}, "run_times": {"this_property": ["r²SCAN single point with electric field gradients (12 atoms, 576 k-points): 79 s on 4 vCPUs (Intel Xeon).", "r²SCAN single point with electric field gradients on a coarser k-mesh as a check (12 atoms, 320 k-points): 2.5 min on 4 vCPUs (Intel Xeon).", "r²SCAN single point (12 atoms, 320 k-points): 14 s on 16 vCPUs (AMD EPYC).", "Together these used 19 vCPU-minutes."]}}